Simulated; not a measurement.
{"material": "A stack of MoS₂, MoS₂ and WS₂, from the bottom, stacked as AbA BcB CaC", "series": ["A stack of MoS₂, MoS₂ and WS₂, from the bottom: the stacking changes"], "method": "Plane-wave PAW DFT in VASP, with static nuclei and a dipole correction, for a free-standing stack. It's relaxed in r²SCAN+rVV10 at 380 eV and 12×12 k-points, and again in each of rev-vdW-DF2, optB86b-vdW and LDA, on that method's own lattice. The layers are strained to one lattice, at which their tensions cancel, so there is no moiré. HSE06-D3(BJ) gives single points on the r²SCAN+rVV10 structures, at 350 eV and 9×9 k-points. Levels are generalised Kohn–Sham ones, on the mesh and the lines of symmetry, or for HSE06 on its mesh and at the main method's edges and valleys. Spin–orbit coupling is left out unless it's named, and starts with spin were tried in r²SCAN+rVV10. Each layer's type of structure is assumed, and it may never have been made in that form. The stacking is chosen, and keeps its threefold symmetry. It needn't be the lowest. The FFT grids are set by hand, so that compared runs share them, and VASP warns wherever one is under its accurate size.", "definitions": "A stacking's letters are its planes' sites from the bottom, with capitals for the anions and a space between layers. Two layers are parallel if the sites run the same way from the first plane of each to its second. The binding energy is against the layers alone on the same lattice, per area of one interface, and a spacing is between the facing planes of atoms. The potential's step is the electrostatic potential in the vacuum above less that below, and so is positive where the dipole points up. An electron's vacuum level is that much higher below than above. The polarisation is the dipole per area, which is ε₀ times the step. The moved electrons are those that cross the middle of a gap as the layers are put together.", "known_errors": ["Against measurements, r²SCAN+rVV10's mean absolute error, as a share of their mean, is 16% for the steps of BN's and four dichalcogenides' parallel stacks of 2 to 6 layers (chiefly Wang et al., arXiv:2108.07659, and Cao et al., arXiv:2407.20303; 14 values, mostly too low; 18% in changes between like cases, with 13 of 16 the right way; mark met); 0.3% for hexagonal layers' lattice constants, against their bulk crystals' (11 values, mostly too high; 2.2% in changes between like cases, with 53 of 53 the right way; mark met); 1.6% for the distances between layers' middles, against their bulk crystals' (13 values, mostly too high; 3.4% in changes between like cases, with 67 of 67 the right way; mark met). The marks are our own, and were set beforehand.", "r²SCAN+rVV10's steps are 10% off measured ones in bilayers and 20% in thicker stacks, for BN and dichalcogenides. It puts MoS₂'s above those of WS₂, MoSe₂ and WSe₂, where the one study of all four puts it lowest.", "The LDA has no long-range dispersion. Its binding energies in an early sample of bilayers differ from r²SCAN+rVV10's by 34% (144 cases, mostly below, and 50% at worst).", "Band edges and gaps weren't checked against measurements. These methods' gaps, HSE06's included, are usually under a free layer's quasiparticle gap."], "layers": [{"layer": "MoS₂", "structure": "trigonal prismatic (H)", "r²SCAN+rVV10": {"own_lattice_constant_A": 3.171, "strain_percent": 0.02, "size_of_its_own_step_V": 0.0}}, {"layer": "WS₂", "structure": "trigonal prismatic (H)", "r²SCAN+rVV10": {"own_lattice_constant_A": 3.173, "strain_percent": -0.04, "size_of_its_own_step_V": 0.0}}], "each_layer_against_the_one_below": ["parallel", "parallel"], "lattice_constant_A": {"r²SCAN+rVV10": 3.172, "rev-vdW-DF2": 3.166, "optB86b-vdW": 3.164, "LDA": 3.124}, "binding_energy_meV_per_A2": {"r²SCAN+rVV10": 21.94, "LDA": 12.54}, "spacings_from_the_bottom_A": {"r²SCAN+rVV10": [3.102, 3.122], "rev-vdW-DF2": [3.017, 3.038], "optB86b-vdW": [3.035, 3.057], "LDA": [2.89, 2.923]}, "potential's_step_mV": {"r²SCAN+rVV10": -77.5, "rev-vdW-DF2": -88.8, "optB86b-vdW": -82.2, "LDA": -123.3, "HSE06-D3(BJ)": -75.7}, "methods_agree_on_its_sign": "yes", "polarisation_pC_per_m": {"r²SCAN+rVV10": -0.686, "rev-vdW-DF2": -0.786, "optB86b-vdW": -0.728, "LDA": -1.092, "HSE06-D3(BJ)": -0.67}, "electrons_moved_up_across_each_gap_1e12_per_cm2": {"r²SCAN+rVV10": [1.68, 0.77]}, "gap_eV": {"r²SCAN+rVV10": 1.091, "rev-vdW-DF2": 1.053, "rev-vdW-DF2 with spin–orbit coupling": 1.015, "optB86b-vdW": 1.084, "LDA": 0.944, "HSE06": 1.487}, "valence_and_conduction_edges_against_the_vacuum_above_eV": {"r²SCAN+rVV10": [-5.555, -4.464], "rev-vdW-DF2": [-5.573, -4.521], "rev-vdW-DF2 with spin–orbit coupling": [-5.568, -4.553], "optB86b-vdW": [-5.543, -4.459], "LDA": [-5.493, -4.549], "HSE06": [-5.782, -4.295]}, "their_places": {"r²SCAN+rVV10": ["Γ, with 10%, 49% and 41% on the layers from the bottom", "K, with 100%, 0% and 0% on the layers from the bottom"], "rev-vdW-DF2 with spin–orbit coupling": ["Γ, with 10%, 51% and 38% on the layers from the bottom", "0.53 of the way from Γ to K, with 50%, 43% and 7% on the layers from the bottom"], "HSE06": ["Γ, with 9%, 47% and 44% on the layers from the bottom", "K, with 100%, 0% and 0% on the layers from the bottom"]}, "r²SCAN+rVV10_structure": {"cell_A": [[2.747, -1.586, 0.0], [2.747, 1.586, 0.0], [0.0, 0.0, 30.0]], "fractional_positions": {"S": "0.0000 0.0000 0.2403; 0.0000 0.0000 0.3442; 0.3333 0.3333 0.4476; 0.3333 0.3333 0.5515; 0.6667 0.6667 0.6555; 0.6667 0.6667 0.7599", "Mo": "0.3333 0.3333 0.2923; 0.6667 0.6667 0.4995", "W": "0.0000 0.0000 0.7077"}}, "run_times": ["r²SCAN+rVV10 relaxation in VASP, 8 runs (3 atoms): 49 to 117 s each on 8 vCPUs (AMD EPYC, Intel Xeon).", "r²SCAN+rVV10 relaxation in VASP, 5 runs (3 to 9 atoms): 91 to 531 s each on 16 vCPUs (AMD EPYC).", "r²SCAN+rVV10 single point and bands in VASP (9 atoms): 300 s on 16 vCPUs (AMD EPYC).", "rev-vdW-DF2 relaxation in VASP, 11 runs (3 to 9 atoms): 27 to 195 s each on 8 vCPUs (AMD EPYC, Intel Xeon).", "rev-vdW-DF2 single point and bands in VASP (9 atoms): 176 s on 16 vCPUs (AMD EPYC).", "rev-vdW-DF2 single point and bands with spin–orbit coupling in VASP (9 atoms): 555 s on 32 vCPUs (AMD EPYC).", "optB86b-vdW relaxation in VASP, 11 runs (3 to 9 atoms): 33 to 200 s each on 8 vCPUs (AMD EPYC, Intel Xeon).", "optB86b-vdW single point and bands in VASP (9 atoms): 183 s on 16 vCPUs (AMD EPYC).", "LDA relaxation in VASP, 11 runs (3 to 9 atoms): 14 to 188 s each on 8 vCPUs (AMD EPYC, Intel Xeon).", "LDA single point and bands in VASP (9 atoms): 170 s on 16 vCPUs (AMD EPYC).", "r²SCAN+rVV10 single points with spin in VASP (9 atoms): 503 s on 16 vCPUs (AMD EPYC).", "r²SCAN+rVV10 single points of the layers, together and alone, in VASP (9 atoms): 189 s on 16 vCPUs (Intel Xeon).", "HSE06-D3(BJ) single point in VASP (9 atoms): 4,102 s on 32 vCPUs (AMD EPYC)."]}